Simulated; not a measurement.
{"formula": "ScZr4Pt5Sn5", "space_group": "R3m", "property": "Mössbauer parameters", "of": {"nucleus": "119Sn"}, "method": {"name": "r²SCAN", "program": "dft", "known_error": "In our tests its isomer shifts missed 27 measured ones by 0.12 mm/s on average, and its splittings were typically a quarter off, and too large for tin(II)."}, "notes": ["The parameters are for atoms at rest. Velocities are for the γ ray of 23.87 keV. The splitting has the sign of eQVzz, for the excited level's tabulated quadrupole moment Q of −132 mb (Stone, IAEA, INDC(NDS)-0833, 2021). A site's number counts its element's sites in the structure's order.", "The isomer shift is against CaSnO₃ or SnO₂, from the density at the nucleus by a straight line that is fitted to the measured shifts of 27 sites. How well it ranks similar crystals hasn't been tested.", "Spin–orbit coupling is left out, which can move the gradients at and beside Pt and Sn. In our tests it moved some heavy elements' by next to nothing, and Bi's in Bi₂Se₃ by over half."], "values": {"sites": {"Sn1": {"isomer_shift_mm_per_s": 1.49, "quadrupole_splitting_mm_per_s": 0.0, "Vzz_1e21_V_per_m2": -0.045, "asymmetry": 0, "Vzz_axis": "along c (towards a neighbouring Pt)"}, "Sn2": {"isomer_shift_mm_per_s": 1.56, "quadrupole_splitting_mm_per_s": 0.09, "Vzz_1e21_V_per_m2": -1.13, "asymmetry": 0, "Vzz_axis": "along c (towards a neighbouring Pt)"}, "Sn3": {"isomer_shift_mm_per_s": 1.49, "quadrupole_splitting_mm_per_s": -0.02, "Vzz_1e21_V_per_m2": 0.23, "asymmetry": 0, "Vzz_axis": "along c (towards a neighbouring Pt)"}, "Sn4": {"isomer_shift_mm_per_s": 1.53, "quadrupole_splitting_mm_per_s": 0.17, "Vzz_1e21_V_per_m2": -2.0, "asymmetry": 0, "Vzz_axis": "along c (towards a neighbouring Pt)"}, "Sn5": {"isomer_shift_mm_per_s": 1.49, "quadrupole_splitting_mm_per_s": -0.05, "Vzz_1e21_V_per_m2": 0.6, "asymmetry": 0, "Vzz_axis": "along c (towards a neighbouring Pt)"}}, "mean_isomer_shift_mm_per_s": 1.51}, "structure": {"cell": {"a": 4.509, "c": 55.308}, "sites": [["Sc", "3a", 0, 0, 0], ["Zr", "3a", 0, 0, 0.1993], ["Zr", "3a", 0, 0, 0.3992], ["Zr", "3a", 0, 0, 0.5991], ["Zr", "3a", 0, 0, 0.7993], ["Pt", "3a", 0, 0, 0.05], ["Pt", "3a", 0, 0, 0.2493], ["Pt", "3a", 0, 0, 0.4496], ["Pt", "3a", 0, 0, 0.6487], ["Pt", "3a", 0, 0, 0.8493], ["Sn", "3a", 0, 0, 0.0996], ["Sn", "3a", 0, 0, 0.2995], ["Sn", "3a", 0, 0, 0.4994], ["Sn", "3a", 0, 0, 0.699], ["Sn", "3a", 0, 0, 0.8993]], "relaxed_in": "r²SCAN", "starting_structure": "a guess, made by putting other elements into another crystal's structure, and relaxing or resizing it with learned potentials"}, "ground_state": {"method": "r²SCAN", "program": "dft", "energy_above_hull_meV_per_atom": 5, "magnetic_order": "none"}, "notes_on_the_results": {"notes": ["By Löwdin's projections, Sn2's valence shell holds 1.44 s and 3.12 p electrons, of which the p orbital along the axis of Vzz holds 1.06 electrons, and the two across it 1.03 each on average; Sn4's valence shell holds 1.43 s and 3.22 p electrons, of which the p orbital along the axis of Vzz holds 1.09 electrons, and the two across it 1.06 each on average; Sn5's valence shell holds 1.40 s and 3.16 p electrons, of which the p orbital along the axis of Vzz holds 1.05 electrons, and the two across it 1.05 each on average. These counts move charge from anions to cations, so they compare only between sites with like neighbours, and to about 0.03 electron. In our tests an imbalance of under 0.2 electron followed the gradient poorly. In a few test crystals an s electron was worth about +3.6 mm/s of shift, and a p electron −0.4.", "The remaining notes are on the crystal's structure and ground state.", "The ground state's Fermi level lies about 0.5 eV below a gap of about 0.7 eV, with 1 hole between them for every 15 atoms."]}, "run_times": {"this_property": ["r²SCAN single point with electric field gradients, 2 runs (15 atoms): 25 s (675 k-points) and 25 s (361 k-points) on 16 vCPUs (AMD EPYC).", "r²SCAN single point (15 atoms, 361 k-points): 30 s on 16 vCPUs (AMD EPYC).", "Together these used 21 vCPU-minutes."]}}